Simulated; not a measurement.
{"step": "Al(N(CH3)2)Cl* → Al(N(CH3)2)* + Cl*", "face": "θ-CuAl₂(001)", "about": "Part of a network of reactions for the thermal atomic layer deposition of CuAl2 on itself. The slab was cut from the crystal at rev-vdW-DF2's lattice (a = 6.044, c = 4.870 Å), and is 7.1 Å thick, with its lowest 55% of atoms held and Al outermost. In rev-vdW-DF2 it had the lowest surface energy of 29 endings of 9 low-index faces that aren't polar, each in its smallest cell, at chemical potentials midway between those of the film's equilibria with its two neighbouring solids. In rev-vdW-DF2's tests of this slab with Cl, CO and an adatom, a finer k-mesh than the energies' moved an energy of adsorption by up to 0.07 eV (5.8%), a wider cell (where the site was the same) by 0.02 eV (1.8%), and more held layers by 0.10 eV (8.0%), where the percentages are of those energies' mean size. The film is taken to be this form of the crystal, though it may grow in another, or be amorphous.", "method": "Plane-wave PAW DFT in our DFT code. rev-vdW-DF2 made the structures and vibrations, from starts that learned potentials proposed, and r²SCAN+rVV10, optB88-vdW and RPBE are single points on those structures. optB88-vdW is close kin to rev-vdW-DF2, so their agreement shows little, and RPBE has no dispersion, so it binds large fragments too weakly. A star marks what is adsorbed. Each fragment is alone in its cell on a clean face, where a film that grows is crowded and rough. Energies are electronic, with no zero-point energy unless they say so. The slab is Al64Cu24, with its lowest 48 atoms held, in a cell of 1.46 nm² by 25 Å, with a dipole correction. Its k-mesh is 3×3 for structures and 3×3 for energies, which are extrapolated from a Gaussian smearing of 0.2 eV. Each energy had a search for lower electronic states. rev-vdW-DF2's also tested for a magnet, and the other methods have spin only where it found one. Wavenumbers are with the slab held still, so by the reduced mass the stretch of a bond to one of its atoms is too low, by up to about half where that atom is much the lighter. Reactants and products are each at their lowest found, and apart, from runs that aren't among those timed here. Atoms count as bonded within 1.22 times the sum of their covalent radii plus 0.1 Å, and hollows of different stacking aren't told apart.", "search": "The learned potential PET-MAD began 18 scans and 40 guesses with the bonds half made, and refined the lowest, which it also tried at 24 other places. Another learned potential climbed from 32 copies of the lowest tops. DFT tried 3 of the lowest paths, and a lower one may exist. Moves between sites and conformers are taken to be faster than the step. One calculator jumped between all these structures, which is the likely cause of any warning on its trajectory's energy.", "known_errors": ["Against 15 barriers of small molecules on Ru, Rh, Ir and NiAl, derived from measurements (three are those of functionals that match molecular beams, one of them RPBE), the mean absolute error was 0.41 eV (46% of the mean size) in rev-vdW-DF2, 0.50 (55%) in r²SCAN+rVV10, 0.35 (39%) in optB88-vdW and 0.16 (18%) in RPBE. On average rev-vdW-DF2 put the 7 from the gas 0.56 eV (77%) too low, the 5 splittings on the surface 0.29 eV (31%) too low and the 3 recombinations 0.28 eV (22%) too high. In rev-vdW-DF2, 29 differences between them of over 0.2 eV (0.87 on average) were 58% off, and 86% had the right sign. So rev-vdW-DF2 missed our pass mark (0.2 eV and 25%, with differences under 50% off and 85% right in sign). RPBE met it. Trends between faces are barely tested. No measured case had a halogen, a precursor or a large ligand, or was on Mo or a silicide.", "In all 26 whole reactions that were checked against tabulated enthalpies (of metal halides, carbonyls and RuO₄), all four methods put the way from the gaseous precursor to the film too far uphill, by a mean 1.6 to 1.9 eV a molecule (47% to 57% of the mean size). Their spread doesn't show this error, and how it's shared among the steps is unknown.", "A random 162 steps were searched again on PET-MAD alone, about three times as hard and from another seed. In rev-vdW-DF2 its top was over 0.1 eV lower (about 14% of a typical barrier) in 24, and that much higher in 11. Only 10 of the lower ones were converged saddles that lead to the products, and those were at most 0.5 eV lower.", "As a test of the program alone, VASP made r²SCAN+rVV10 single points on the same structures for 1099 steps of smaller fragments without spin. Its barriers differed from our DFT code's by a mean 0.004 eV (0.6% of their mean size), and by at most 0.03."], "outcome": "The top is a saddle that was converged on DFT's forces, with a negative curvature along its mode. DFT relaxations from its two sides gave the structures before and after it. Those could stop at 0.05 eV/Å, so either may be a shelf and no true minimum.", "top_above_the_reactants_eV": {"rev-vdW-DF2": 0.78, "r²SCAN+rVV10": 0.82, "optB88-vdW": 0.81, "RPBE": 0.95, "range": "0.17 eV, 20% of their mean size (0.04 eV without RPBE)"}, "reaction_energy_eV": {"rev-vdW-DF2": 0.51, "r²SCAN+rVV10": 0.64, "optB88-vdW": 0.59, "RPBE": 0.49, "range": "0.15 eV, 27% of their mean size (0.13 eV without RPBE)", "signs": "agree"}, "rates": {"about": "By transition-state theory, at kT/h over the highest in free energy of the top and the two sides, with no tunnelling, diffusion or count of equivalent paths. Where two fragments meet, a constant is per site, and is to be multiplied by both coverages. The adsorbate's atoms vibrate harmonically on a rigid slab, with imaginary modes and those under 50 cm⁻¹ raised to that, which understates the entropy of what is loosely bound.", "°C": [200, 300, 400], "forward": {"rev-vdW-DF2_zero_point_change_to_the_top_eV": -0.02, "rev-vdW-DF2_prefactor_over_the_top_at_300_°C_per_s": "2.5e+12", "log10_rate_constant_per_s": {"rev-vdW-DF2": [4.3, 5.7, 6.7], "r²SCAN+rVV10": [3.9, 5.4, 6.5], "optB88-vdW": [4.0, 5.5, 6.6], "RPBE": [2.4, 4.2, 5.4], "range": [1.9, 1.5, 1.3], "range_without_RPBE": [0.4, 0.3, 0.2]}}, "backward": {"rev-vdW-DF2_zero_point_change_to_the_top_eV": 0.0, "rev-vdW-DF2_prefactor_over_the_top_at_300_°C_per_s": "1.1e+12", "log10_rate_constant_per_s": {"rev-vdW-DF2": [9.1, 9.6, 9.9], "r²SCAN+rVV10": [10.1, 10.4, 10.7], "optB88-vdW": [9.7, 10.1, 10.4], "RPBE": [7.0, 7.9, 8.5], "range": [3.1, 2.5, 2.2], "range_without_RPBE": [1.0, 0.8, 0.8]}}}, "in_rev-vdW-DF2": {"apart": {"Al(N(CH3)2)Cl*": "Al to 3 Al; N to 1 Al", "Al(N(CH3)2)*": "Al to 4 Al and 1 Cu; N to 1 Al", "Cl*": "Cl to 1 Al"}, "along_the_path": {"before": {"eV_against_the_top_on_the_structures_mesh": -0.43, "parting_Al1–Cl11_Å": 2.35, "bonded": "Al to 3 Al; N to 1 Al; Cl to 1 Al"}, "top": {"eV_against_the_top_on_the_structures_mesh": 0.0, "parting_Al1–Cl11_Å": 4.05, "bonded": "Al to 3 Al; N to 1 Al; Cl to 1 Al"}, "after": {"eV_against_the_top_on_the_structures_mesh": -0.1, "parting_Al1–Cl11_Å": 4.68, "bonded": "Al to 3 Al; N to 1 Al; Cl to 2 Al"}}, "at_the_top": {"bonds_to_the_slab_Å": {"Al1–Al(s)": [2.56, 2.56, 2.96], "N6–Al(s)": [2.03], "Cl11–Al(s)": [2.24]}, "own_bonds_Å": {"Al1–N6": 1.96, "C2–N6": 1.48, "N6–C7": 1.48}, "bader_charge_e": "not given, as its basins were doubtful", "work_function_eV": {"clean": 4.06, "with_it": 3.79}, "largest_move_of_a_slab_atom_Å": 0.78, "wavenumbers_cm-1": "58i 61 81 112 164 171 198 231 241 248 250 307 319 416 502 883 1014 1071 1092 1129 1203 1378 1404 1418 1434 1434 1449 2894 2897 2949 2952 2997 2998", "structure_Å": "Al1 0.00 0.00 1.90; C2 2.56 0.85 2.96; H3 2.31 0.60 4.00; H4 3.36 1.62 2.97; H5 2.94 -0.05 2.46; N6 1.37 1.37 2.24; C7 0.86 2.56 2.96; H8 -0.05 2.94 2.46; H9 1.62 3.36 2.97; H10 0.60 2.30 4.00; Cl11 -2.86 -2.86 2.07; Al(s) 1.07 -1.75 0.37; Al(s) 1.76 1.76 0.30; Al(s) -1.75 1.07 0.37; Al(s) -2.28 -2.28 -0.01"}}, "notes_on_the_results": {"doubts": ["The top moves an atom of the slab by 0.78 Å, so it doesn't simply lie on the face as that was cut."]}, "run_times": ["a search for a fragment's poses with the learned potential PET-MAD (99 atoms): 583 s on 16 vCPUs (Intel Xeon).", "a search for a step's saddles with the learned potential PET-MAD (99 atoms): 884 s on 16 vCPUs (AMD EPYC).", "rev-vdW-DF2 search for a saddle and its ends in our DFT code, with the learned potential PET-MAD choosing the steps, 2 runs (99 atoms): 798 to 1,647 s each on 16 vCPUs (AMD EPYC).", "rev-vdW-DF2 relaxation of a slab in our DFT code (88 atoms): 45 s on 16 vCPUs (AMD EPYC).", "rev-vdW-DF2 single point on a slab in our DFT code, with a search for lower electronic states, 3 runs (88 to 99 atoms): 29 to 243 s each on 16 vCPUs (AMD EPYC).", "r²SCAN+rVV10 single point on a slab in our DFT code, with a search for lower electronic states, 2 runs (88 to 99 atoms): 112 to 131 s each on 16 vCPUs (AMD EPYC).", "optB88-vdW single point on a slab in our DFT code, with a search for lower electronic states, 2 runs (88 to 99 atoms): 32 to 75 s each on 16 vCPUs (AMD EPYC).", "RPBE single point on a slab in our DFT code, with a search for lower electronic states, 2 runs (88 to 99 atoms): 34 to 39 s each on 16 vCPUs (AMD EPYC).", "searches for saddles and their ends with a learned potential, and not DFT (99 atoms): 17 s on one shared H100.", "rev-vdW-DF2 force constants of an adsorbate by finite differences in our DFT code, 2 runs (99 atoms): 814 to 1,290 s each on 16 vCPUs (AMD EPYC, Intel Xeon)."]}